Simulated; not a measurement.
{"formula": "Sr2Pd4GaSb3", "space_group": "P-4m2", "property": "orbital make-up of the electronic states", "method": {"name": "r²SCAN, with Löwdin's projections of the states", "program": "our DFT code", "known_error": "In our tests on 61 crystals, our DFT code and VASP agreed within 0.05 eV on a centre and 1 point on a share nine times in ten, but another choice of orbitals often changes a share by 10 to 60% of itself, and typically moves a centre by 0.1 eV, or by 0.3 for an early metal's d and 0.7 for a metal's p."}, "notes": ["Our DFT code projects the states on free atoms' orbitals, made orthogonal by Löwdin's method, and our own script averages over energy, so counts and shares are approximate.", "A shell's centre is the mean energy of the middle 80% of its filled states, over all its element's atoms, and its marks are the means around their 10% and 90% points. Its count includes its share of the bonds, so a formally empty shell has one too.", "Energies are from the Fermi level, and states are counted down to −12 eV, or −17 for Ga 4s, Ga 4p, Sb 5s and Sb 5p. A shell may have gaps between its marks, so its centre is a mean and needn't be a level. Weight in a distant band can pull a mark far out, and the centre too.", "Densities of states are of both spins, and are converged to about 5%, except beside narrow peaks and in dips. Those at the Fermi level are averaged over about 0.1 eV, so beside a steep edge they take in its tail.", "The rest of the states lies in shells that aren't named, such as most elements' outer s, or in no orbital, as between the atoms. Most metals' empty p shells aren't projected on, so their neighbours' counts and shares take in part of that weight.", "The empty d shell of Sr is projected on for the shares, and not for the counts.", "The d shell of Sr is wide enough to take in part of the neighbours' states, so its weight at the Fermi level can be too high.", "These states are calculated without spin–orbit coupling, which would split Sb 5p."], "values": {"filled_shells": {"Pd 4d": {"electrons_per_atom": 9.4, "centre_eV": -3.34, "lower_mark_eV": -4.8, "upper_mark_eV": -1.8}, "Ga 4s": {"electrons_per_atom": 1.4, "centre_eV": -6.17, "lower_mark_eV": -8.0, "upper_mark_eV": -1.3}, "Ga 4p": {"electrons_per_atom": 2.2, "centre_eV": -2.79, "lower_mark_eV": null, "upper_mark_eV": -0.3}, "Sb 5s": {"electrons_per_atom": 1.6, "centre_eV": -9.84, "lower_mark_eV": -10.7, "upper_mark_eV": -4.2}, "Sb 5p": {"electrons_per_atom": 3.7, "centre_eV": -3.27, "lower_mark_eV": -5.3, "upper_mark_eV": -0.6}}, "states_at_the_fermi_level_per_eV_per_atom": 0.53, "mean_states_per_eV_per_atom_in_ranges_from_the_fermi_level": {"−1.5 to 0 eV": 0.54, "−0.3 to 0 eV": 0.51, "0 to 0.3 eV": 0.45, "0 to 1.5 eV": 0.35}, "shares_at_the_fermi_level_percent": {"Sb 5p": 33, "Pd 4d": 26, "Sr 4d": 18, "Ga 4p": 10, "Sb 5s": 3, "Ga 4s": 3, "the rest": 7}, "states_at_the_fermi_level_per_eV_per_atom_of_its_element": {"Sr 4d": 0.47, "Pd 4d": 0.35, "Ga 4s": 0.15, "Ga 4p": 0.54, "Sb 5s": 0.059, "Sb 5p": 0.58}}, "structure": {"cell": {"a": 4.577, "c": 10.717}, "sites": [["Sr", "2g", 0, 0.5, 0.2486], ["Pd", "1a", 0, 0, 0], ["Pd", "1b", 0.5, 0.5, 0], ["Pd", "2g", 0, 0.5, 0.6218], ["Ga", "1c", 0.5, 0.5, 0.5], ["Sb", "1d", 0, 0, 0.5], ["Sb", "2g", 0, 0.5, 0.8693]], "relaxed_in": "r²SCAN", "starting_structure": "a calculated one from the Alexandria database"}, "ground_state": {"method": "r²SCAN", "program": "our DFT code", "energy_above_hull_meV_per_atom": 24, "magnetic_order": "none"}, "notes_on_the_results": {"notes": ["Part of Ga 4p lies far down, among the s bands, which pull its lower mark down to −7.4 eV, so that isn't given as a value.", "Within 1.5 eV of the Fermi level the density of states, per eV and atom and averaged over about 0.1 eV, is highest (0.72) at −1.00 eV. Within 1.5 eV of the Fermi level it is lowest (0.25) at +1.25 eV."]}, "run_times": {"this_property": ["Our DFT code, r²SCAN single point with density of states, 2 runs (10 atoms, 256 k-points, 1,176-point k-mesh for the density of states): 40 to 41 s each on 16 vCPUs (AMD EPYC).", "Of these, the runs added for the analysis of the shells (methods run: r²SCAN) used 11 vCPU-minutes.", "Of these, the runs added for the analysis of the Fermi level (methods run: r²SCAN) used 11 vCPU-minutes.", "A calculation may also rest on runs that weren't added for it."]}}